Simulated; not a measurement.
{"material": "amorphous Sn₅₃Si₂₇Ga₂₀ oxide", "family": "amorphous oxide semiconductors", "design": {"base": "Sn", "second": "Si", "second_percent": 27, "third": "Ga", "third_percent": 20, "fourth": null, "fourth_percent": 0}, "nominal_atomic_percent": {"Ga": 6.9, "O": 65.52, "Si": 9.31, "Sn": 18.28}, "method": "One cell of this glass, which learned potentials quenched from the melt and DFT then relaxed. One cell's values scatter about the glass's. Springs kept the hot anions from pairing. So fast a quench leaves more disorder than a real glass has, and the composition may really crystallise or unmix. VASP then calculated the cells in r²SCAN+rVV10 at one k-point, without spin. A cell counts as relaxed if no force is over 0.15 eV/Å. A learned potential proposes how the ions follow a strain or a field, and directions in which it slides are pinned. That can leave one cell's modulus a fifth too high. The moduli are Voigt's averages, an upper bound. Neighbours are counted within 1.32 times the cation's usual distance to its three nearest anions, and their means are over the cations. The mean bond length averages each kind of bond's median. The formation energy is from the elements' crystals and molecules, whose runs had their own cutoff and k-meshes, with no correction. The electrons' responses are plain r²SCAN's. The spectrum is of independent electrons on a finer mesh, with the empty bands raised by HSE06's shift. Tauc's line is fitted where α is 30,000 to 200,000 per cm, and no gap is given where it ends well below the cells' lowest transitions. The index is at 633 nm, from ε∞ in a finite field, with that spectrum's dispersion.", "check_against_measurements": {"summary": "Against measurements on dense films and bulk glasses of oxides and oxynitrides, this method's mean error, and its root-mean-square error in a change, were: density 1% low and 5% (45 cases); Young's modulus 18% low and 21% (29 cases); index 1% high and 3% (34 cases); dielectric constant κ 3% low and 37% (76 cases); Tauc gap 13% low and 23% (31 cases, and 1 with no value). Over amorphous materials of all sorts, they were 1% high and 2% for 50 bond lengths, and 1% high and 13% for 53 coordination numbers. No formation energy or thermal conductivity was compared.", "properties": {"density": {"bar": "met", "least_change_taken_as_resolved": "12%"}, "Young's modulus": {"bar": "missed, with an error in a change of 21% (23% among films), against a bar of 11% and 64% for predicting no change", "least_change_taken_as_resolved": "26%"}, "refractive index": {"bar": "missed, with an error in a change of 4.1% among films, against a bar of 3.5% and 19% for predicting no change", "least_change_taken_as_resolved": "7%"}, "dielectric constant κ": {"bar": "missed, with an error in a change of 37% (45% among films), against a bar of 15% and 90% for predicting no change", "least_change_taken_as_resolved": "57%"}, "mean bond length": {"bar": "missed, with an error in a change of 2.7% among films, against a bar of 2% and 22% for predicting no change", "least_change_taken_as_resolved": "4%"}, "mean coordination number": {"bar": "missed, with an error in a change of 13% (15% among films), against a bar of 10% and 69% for predicting no change", "least_change_taken_as_resolved": "17%"}}}, "atoms_in_the_cell": {"Ga": 8, "O": 66, "Si": 9, "Sn": 18}, "density_g_per_cm3": 5.091, "youngs_modulus_gpa": 110.793, "mean_coordination": 5.057, "mean_bond_length_angstrom": 1.943, "formation_energy_ev_per_atom": -2.079, "static_dielectric_constant": 10.797, "refractive_index": 1.856, "tauc_gap_ev": 3.011, "bulk_modulus_gpa": 80.251, "shear_modulus_gpa": 43.623, "electronic_dielectric_constant": 3.334, "hse06_gap_between_levels_at_gamma_ev": 2.996, "failures": [], "structure_from_the_learned_potential": {"cubic_cell_side_angstrom": 10.96, "positions_angstrom": {"Ga": [[9.08, 7.583, 8.614], [1.109, 3.72, 10.232], [0.334, 8.591, 2.861], [10.74, 6.71, 0.435], [4.42, 2.074, 3.55], [2.884, 4.417, 1.838], [1.972, 1.722, 1.254], [8.906, 10.576, 7.016]], "O": [[1.742, 4.321, 8.489], [7.303, 2.706, 9.297], [8.914, 3.879, 3.07], [8.908, 1.187, 10.893], [2.455, 10.775, 1.0], [7.64, 6.076, 1.667], [0.816, 2.213, 3.506], [10.843, 10.659, 10.03], [1.001, 10.307, 3.398], [3.869, 6.4, 4.299], [1.275, 8.313, 8.922], [4.93, 9.39, 9.558], [0.897, 5.667, 10.38], [5.158, 0.057, 7.069], [7.089, 1.266, 5.845], [3.923, 0.49, 4.362], [8.197, 3.685, 0.605], [4.56, 9.109, 5.252], [4.858, 1.326, 9.476], [1.374, 7.834, 4.255], [3.682, 6.628, 9.474], [5.562, 3.225, 7.209], [2.572, 10.909, 9.182], [1.998, 6.965, 6.743], [7.367, 9.632, 0.61], [9.898, 7.576, 5.618], [10.672, 6.585, 7.888], [9.791, 9.157, 7.851], [8.782, 1.029, 2.984], [9.368, 1.249, 7.596], [10.162, 5.37, 1.648], [6.64, 1.431, 0.642], [9.714, 2.191, 5.159], [3.149, 8.517, 0.319], [2.515, 4.251, 6.019], [5.482, 5.469, 6.363], [7.411, 9.543, 6.369], [0.216, 1.189, 1.178], [10.829, 2.488, 9.8], [7.244, 4.027, 5.192], [3.055, 2.203, 7.803], [0.6, 8.238, 1.036], [1.836, 5.019, 3.208], [4.755, 3.483, 4.608], [3.52, 5.796, 0.971], [0.704, 2.458, 6.828], [6.24, 1.494, 3.324], [3.454, 2.629, 2.116], [7.183, 10.908, 8.786], [9.214, 7.164, 10.456], [10.942, 5.117, 4.887], [1.274, 3.637, 1.186], [8.116, 6.357, 7.419], [9.482, 8.751, 2.922], [9.658, 10.353, 5.253], [9.432, 3.879, 7.16], [7.182, 7.17, 4.638], [5.313, 7.653, 7.251], [1.596, 9.917, 6.206], [5.376, 7.583, 0.676], [4.993, 10.527, 1.368], [3.407, 8.994, 2.851], [7.278, 8.079, 9.079], [6.926, 9.875, 3.77], [2.561, 2.319, 10.423], [6.49, 5.664, 9.996]], "Si": [[3.994, 7.032, 0.073], [7.792, 2.338, 10.759], [5.722, 3.952, 5.788], [10.5, 1.146, 10.662], [3.609, 9.687, 1.458], [10.057, 2.451, 6.787], [2.035, 3.303, 7.199], [8.583, 4.801, 1.7], [3.221, 1.396, 9.208]], "Sn": [[7.234, 0.001, 2.119], [10.572, 0.67, 3.908], [0.477, 8.433, 6.86], [0.095, 4.022, 3.1], [1.542, 9.678, 10.356], [2.069, 5.936, 4.97], [5.731, 10.815, 5.146], [6.035, 9.359, 7.944], [8.47, 8.682, 4.622], [7.871, 2.407, 4.284], [2.656, 9.616, 4.561], [9.644, 5.65, 6.337], [6.254, 6.121, 8.158], [5.907, 10.77, 10.51], [1.82, 6.366, 8.708], [7.222, 7.313, 0.107], [6.339, 1.613, 7.923], [5.325, 7.234, 5.219]]}}, "structure_relaxed_by_dft": {"cubic_cell_side_angstrom": 10.93, "positions_angstrom": {"Ga": [[9.046, 7.545, 8.589], [1.103, 3.708, 10.195], [0.344, 8.58, 2.852], [10.72, 6.7, 0.432], [4.418, 2.063, 3.529], [2.886, 4.398, 1.822], [1.965, 1.703, 1.25], [8.862, 10.544, 7.016]], "O": [[1.75, 4.302, 8.452], [7.286, 2.71, 9.261], [8.883, 3.865, 3.065], [8.863, 1.175, 10.875], [2.463, 10.745, 0.995], [7.617, 6.08, 1.679], [0.827, 2.21, 3.505], [10.801, 10.624, 9.986], [1.018, 10.292, 3.398], [3.868, 6.37, 4.268], [1.258, 8.278, 8.902], [4.902, 9.366, 9.546], [0.907, 5.651, 10.349], [5.132, 0.069, 7.049], [7.077, 1.268, 5.832], [3.914, 0.489, 4.362], [8.187, 3.69, 0.601], [4.556, 9.079, 5.24], [4.845, 1.316, 9.449], [1.373, 7.817, 4.256], [3.696, 6.604, 9.421], [5.533, 3.222, 7.199], [2.558, 10.859, 9.148], [2.003, 6.95, 6.719], [7.366, 9.6, 0.603], [9.861, 7.549, 5.592], [10.636, 6.544, 7.849], [9.754, 9.122, 7.831], [8.771, 1.027, 2.976], [9.333, 1.245, 7.597], [10.141, 5.374, 1.664], [6.61, 1.444, 0.643], [9.688, 2.186, 5.158], [3.137, 8.483, 0.314], [2.52, 4.234, 5.982], [5.447, 5.458, 6.357], [7.367, 9.513, 6.342], [0.203, 1.16, 1.183], [10.769, 2.486, 9.779], [7.247, 4.032, 5.213], [3.058, 2.183, 7.766], [0.602, 8.244, 1.021], [1.836, 5.023, 3.184], [4.766, 3.481, 4.577], [3.523, 5.765, 0.939], [0.71, 2.429, 6.805], [6.239, 1.496, 3.309], [3.462, 2.611, 2.088], [7.171, 10.869, 8.754], [9.189, 7.144, 10.431], [10.903, 5.097, 4.868], [1.258, 3.617, 1.187], [8.064, 6.323, 7.409], [9.454, 8.741, 2.899], [9.633, 10.325, 5.249], [9.422, 3.872, 7.174], [7.168, 7.14, 4.603], [5.284, 7.635, 7.228], [1.591, 9.894, 6.203], [5.361, 7.587, 0.696], [4.996, 10.492, 1.38], [3.392, 8.96, 2.849], [7.241, 8.058, 9.058], [6.911, 9.849, 3.745], [2.541, 2.303, 10.38], [6.46, 5.654, 10.005]], "Si": [[3.994, 7.015, 0.06], [7.765, 2.349, 10.73], [5.707, 3.95, 5.778], [10.453, 1.134, 10.631], [3.609, 9.648, 1.456], [10.032, 2.442, 6.789], [2.04, 3.283, 7.162], [8.561, 4.803, 1.705], [3.21, 1.379, 9.172]], "Sn": [[7.231, 0.011, 2.103], [10.546, 0.673, 3.903], [0.466, 8.406, 6.835], [0.105, 4.014, 3.087], [1.524, 9.642, 10.331], [2.069, 5.925, 4.949], [5.731, 10.777, 5.135], [5.991, 9.334, 7.924], [8.447, 8.659, 4.602], [7.855, 2.414, 4.277], [2.66, 9.601, 4.563], [9.578, 5.623, 6.303], [6.202, 6.104, 8.166], [5.894, 10.744, 10.483], [1.82, 6.344, 8.67], [7.207, 7.328, 0.126], [6.322, 1.611, 7.9], [5.317, 7.205, 5.197]]}}, "run_times": ["melt and quench on the learned potential PET-MAD-S 1.6 (with VASP's single points, to correct its pressure), 6 runs (96 to 101 atoms): 2,518 to 5,595 s each on 16 vCPUs (AMD EPYC, Intel Xeon).", "r²SCAN+rVV10 relaxation in VASP, 6 runs (96 to 101 atoms): 667 to 1,538 s each on 16 vCPUs (AMD EPYC, Intel Xeon).", "r²SCAN response to a field in VASP, 4 runs (96 to 101 atoms): 1,358 to 3,740 s each on 16 vCPUs (AMD EPYC, Intel Xeon).", "r²SCAN+rVV10 force constants in VASP, 4 runs (96 to 101 atoms): 1,333 to 2,523 s each on 16 vCPUs (AMD EPYC, Intel Xeon).", "r²SCAN+rVV10 elastic constants in VASP, 6 runs (96 to 101 atoms): 2,257 to 3,285 s each on 16 vCPUs (AMD EPYC, Intel Xeon).", "HSE06 levels in VASP, 4 runs (96 to 101 atoms): 219 to 310 s each on 16 vCPUs (AMD EPYC, Intel Xeon).", "r²SCAN optical spectrum in VASP, 4 runs (96 to 101 atoms): 1,002 to 2,256 s each on 16 vCPUs (AMD EPYC, Intel Xeon).", "r²SCAN response to a field in VASP (again, by damped steps, as the Born charges had missed their sum rule) (101 atoms): 6,851 s on 16 vCPUs (AMD EPYC)."]}